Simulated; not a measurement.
{"formula": "PtCu2Au", "space_group": "P4/mmm", "property": "Mössbauer parameters", "of": {"nucleus": "197Au"}, "method": {"name": "r²SCAN", "program": "dft", "known_error": "Those of linear gold(I) were 11 to 38% too small, and those of square-planar gold(III) up to 1.9 mm/s off, most of all where the measured one is near zero."}, "notes": ["Spin–orbit coupling is left out, which can move the gradients at and beside Pt and Au. In our tests it moved some heavy elements' by next to nothing, and Bi's in Bi₂Se₃ by over half."], "values": {"sites": {"Au": {"isomer_shift_mm_per_s": null, "quadrupole_splitting_mm_per_s": 1.76, "Vzz_1e21_V_per_m2": 16.6, "asymmetry": 0, "Vzz_axis": "along c"}}}, "structure": {"cell": {"a": 3.983, "c": 3.513}, "sites": [["Pt", "1a", 0, 0, 0], ["Cu", "2e", 0, 0.5, 0.5], ["Au", "1c", 0.5, 0.5, 0]], "relaxed_in": "r²SCAN", "starting_structure": "a calculated one from the Open Quantum Materials Database"}, "ground_state": {"method": "r²SCAN", "program": "dft", "energy_above_hull_meV_per_atom": 5, "magnetic_order": "none"}, "notes_on_the_results": {"notes": ["The parameters are for atoms at rest. Velocities are for the γ ray of 77.3 keV. The splitting has the sign of eQVzz, for the ground level's tabulated quadrupole moment Q of +547 mb (Stone, IAEA, INDC(NDS)-0833, 2021).", "At Au the isomer shift comes out as +1.55 mm/s.", "By Löwdin's projections in the DFT code, Au's d orbitals hold 9.72 electrons, and dxy + dx²−y² − (dxz + dyz)/2 − dz² is −0.02, with z along the axis of Vzz. These counts move charge from anions to cations, so they compare only between sites with like neighbours, and to about 0.03 electron. A positive imbalance makes Vzz more positive, but uneven p orbitals, which aren't counted, often outweigh it.", "The isomer shift is against a source in Pt, from the density at the nucleus by a straight line that is fitted to the measured shifts of 12 sites. It misses those by nearly a fifth of their range, so the shift isn't given as a value.", "The remaining notes are on the crystal's structure and ground state.", "The crystal lies 5 meV per atom above another structure of this formula, one from Alexandria in space group Cmmm."]}, "run_times": {"this_property": ["r²SCAN single point with electric field gradients (4 atoms, 17,248 k-points): 2.0 min on 4 vCPUs (Intel Xeon).", "r²SCAN single point with electric field gradients on a coarser k-mesh as a check (4 atoms, 7,168 k-points): 68 s on 4 vCPUs (Intel Xeon).", "r²SCAN single point (4 atoms, 3,744 k-points): 25 s on 4 vCPUs (Intel Xeon).", "Together these used 14 vCPU-minutes."]}}